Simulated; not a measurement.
{"formula": "CuInSe2", "space_group": "I-42d", "property": "relaxed structure and ground state", "method": {"name": "r²SCANh", "program": "dft", "in_general": "The crystal is relaxed with density functional theory in a plane-wave PAW code, using r²SCANh, a hybrid of r²SCAN with a tenth of exact exchange, with spin. DFT starts from a learned potential's guess (PET-MAD or PET-OMat) where that lies near the starting structure, and from the starting structure too where the guess goes far. A few collinear magnetic orders are tried wherever a moment survives, and the relaxation keeps the starting symmetry unless such an order lowers it. All this is at 0 K, for perfectly ordered crystals, without zero-point energy, spin–orbit coupling, a Hubbard U or long-range dispersion forces. Here r²SCAN relaxes each crystal first and searches its magnetic orders. r²SCANh then relaxes it again on a coarser k-mesh, and its energy is corrected to the usual mesh by the change that r²SCAN shows between the two. That leaves an error of about 2 meV per atom in an insulator, and up to 20 in a metal. Where both functionals give a crystal no moments and a gap of over 0.15 eV, and r²SCAN shows that the coarser mesh displaces its structure, that is corrected in the same way."}, "values": {"volume_Å3_per_atom": 24.48, "density_g_per_cm3": 5.7, "formation_energy_eV_per_atom": -0.616, "band_gap_eV": 0.7, "least_direct_gap_eV": 0.7, "magnetic_order": "none"}, "structure": {"cell": {"a": 5.795, "c": 11.662}, "sites": [["Cu", "4a", 0, 0, 0], ["In", "4b", 0, 0, 0.5], ["Se", "8d", 0.2236, 0.25, 0.125]], "relaxed_in": "r²SCANh", "starting_structure": "a measured one from the Crystallography Open Database", "before_relaxation": {"space_group": "I-42d", "cell": {"a": 5.784, "c": 11.621}, "sites": [["Cu", "4a", 0, 0, 0], ["In", "4b", 0, 0, 0.5], ["Se", "8d", 0.2274, 0.25, 0.125]]}}, "measured": ["Measured at 293 K: a = 5.784 Å and c = 11.621 Å (Souilah et al., Journal of Solid State Chemistry, 2010; COD 1563481). The relaxed volume is 0.7% larger. In the measured cell, the relaxed fractional coordinates put every atom within 0.03 Å of its measured place."], "notes_on_the_results": {"notes": ["Relaxed CuInSe₂: space group I-42d, 8 atoms in the primitive cell, 24.48 Å³ per atom, 5.70 g/cm³", "Neighbours: Cu has 4 Se at 2.43 Å [CuSe₄ tetrahedron]. In has 4 Se at 2.61 Å [InSe₄ tetrahedron]. Se has 2 Cu at 2.43 Å and 2 In at 2.61 Å.", "Formation energy: −0.616 eV per atom, from fcc Cu (space group Fm-3m), tetragonal In (space group I4/mmm) and trigonal Se (space group P3_121).", "Magnetism: no moments. No lower state with moments came from a search in r²SCAN, or from a start with high spins in r²SCANh.", "r²SCAN had relaxed the crystal to 24.57 Å³ per atom.", "Band gap (r²SCANh): 0.70 eV, direct, at Γ. On this structure r²SCAN's gap is 0.08 eV, and direct."]}, "run_times": {"this_calculation": ["r²SCAN single point, 7 runs (8 atoms): from 6 s (75 k-points) to 2.1 min (200 k-points, spin-polarised, light settings) on 4 vCPUs (Intel Xeon), summing to 3.9 min.", "r²SCAN relaxation (8 atoms, 200 k-points, 4 steps): 45 s on 4 vCPUs (Intel Xeon).", "r²SCANh single point, 6 runs (8 atoms, 75 k-points): from 62 s to 10 min (spin-polarised) on 16 vCPUs (Intel Xeon), summing to 20 min.", "PBEsol+U single point (8 atoms, 16 k-points, spin-polarised): 5 s on 4 vCPUs (Intel Xeon).", "r²SCANh relaxation (8 atoms, 75 k-points, 4 steps): 7.2 min on 16 vCPUs (Intel Xeon).", "r²SCAN single point with band energies, 3 runs (8 atoms, 245 k-points): from 12 s (bands at 3 k-points) to 32 s (bands at 105 k-points) on 4 vCPUs (Intel Xeon), summing to 56 s.", "r²SCANh single point with band energies (8 atoms, 75 k-points, bands at 3 k-points): 50 s on 16 vCPUs (Intel Xeon).", "Together these used 7.9 vCPU-hours."]}}